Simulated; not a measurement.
{"material": "amorphous Ta₆₉Ga₂₆Bi₅ oxide", "nominal_atomic_percent": {"Bi": 1.57, "Ga": 8.15, "O": 68.65, "Ta": 21.63}, "how_its_cells_were_made": "The learned potential PET-MAD-S 1.6 cooled 6 melts of about 102 atoms (starting temperature 3800 to 4500 K) at 84 to 99 K/ps, with its pressure corrected to DFT's, to 45% of their starting temperature, and then to 300 K in a few ps. VASP, in r²SCAN+rVV10 without spin, then relaxed each glass's atoms and volume at 0 K. Springs kept the hot anions from pairing. So fast a quench leaves more disorder than a real glass has, and the composition may really crystallise or unmix.", "cells": 6, "density": {"method": "The volume that VASP's r²SCAN+rVV10 gave after the learned potential's quench.", "known_error": "It was 4% from the measured density (root mean square) in 45 oxide glasses and dense films.", "g_per_cm3": 7.15}, "thermal_conductivity": {"method": "Calculated by the harmonic theory of Allen and Feldman, in r²SCAN+rVV10 without spin, by our plane-wave PAW DFT code. That relaxed each cell's atoms again at its volume, to 0.003 eV/Å, and found its force constants by perturbation theory, at 500 eV and Γ. They were interpolated to 4×4×4 wavevectors, with the long-ranged forces of the Born charges. A mode's diffusivity sums its couplings to the others by the heat flux, and we gave that sum's delta function a Gaussian's standard deviation of 1 to 1.1 meV, which is four spacings of the lower half of the modes. The modes have Bose–Einstein statistics, and the structure is frozen at every temperature. Anharmonicity, the long free paths of sound waves, any electrons' heat and a film's interfaces are left out.", "known_error": "It usually reads low, and it failed its check on films. For about 55 bulk oxide glasses at room temperature, it gave a median 0.8 of the measured value, and 0.65 to 1.1 for eight in ten. About a quarter of those were measured as diffusivities, which we multiplied by our own heat capacities. For 19 oxide and nitride films the median was 0.8 too, but that range was 0.5 to 1.6, and it predicted the changes between one laboratory's films no better than assuming none. In–Zn and In–Ga–Zn oxides read 0.45 to 0.75, and no oxide of Hf or Zr could be checked. Other temperatures are nearly unchecked, and the cold values can be much lower still, as Si₃N₄'s was at 100 K.", "numerical_tests": "In tests on three to fourteen oxide cells each, other k-points, a higher cutoff or HSE06 moved the value at 300 K by under 2%. Twice the atoms moved Al₂O₃'s by 2%, and SiO₂'s by −1 ± 8%. VASP's force constants, with our own sum, agreed within 3% in two cells.", "cautions": ["Some of these results are doubtful; see the notes after them."], "at_300_k_w_per_m_k": 0.655, "its_standard_error_over_the_cells": 0.02, "by_cell_at_300_k_w_per_m_k": {"1": 0.634, "2": 0.666, "3": 0.709, "4": 0.627, "5": 0.691, "6": 0.6}, "thermal_diffusivity_at_300_k_mm2_per_s": 0.293, "by_temperature_w_per_m_k": {"100 K": 0.347, "150 K": 0.463, "200 K": 0.547, "250 K": 0.609, "300 K": 0.655, "400 K": 0.715, "500 K": 0.751, "600 K": 0.773}, "notes_on_the_results": {"cautions": ["In cells 3, 4 and 5, some interpolated modes away from Γ are imaginary, and are left out.", "In cell 3, halving or doubling the Gaussian changes the value at 100 K by 11%."]}}, "minimum_thermal_conductivity": {"method": "Cahill and Pohl's formula, for comparison, with the speeds of sound from Voigt's averages of VASP's r²SCAN+rVV10 elastic constants. For those a learned potential proposed how the ions follow a strain.", "known_error": "For about 75 oxides and nitrides, the value at 300 K was a median 1.0 times the measured one, and 0.7 to 1.6 for eight in ten. Such cells' Young's moduli average about a fifth under the measured ones, so the speeds are probably a tenth low.", "longitudinal_and_transverse_speeds_km_per_s": [4.11, 2.2], "at_300_k_w_per_m_k": 0.77, "at_high_temperature_w_per_m_k": 0.83}, "thermodynamics": {"method": "Our harmonic sums over the same r²SCAN+rVV10 modes of our DFT code, at constant volume.", "known_error": "They weren't checked against measurements. They leave out anharmonicity, expansion, the glass transition and the configurational entropy.", "heat_capacity_j_per_g_k": {"100 K": 0.138, "150 K": 0.2, "200 K": 0.248, "250 K": 0.285, "300 K": 0.312, "400 K": 0.349, "500 K": 0.371, "600 K": 0.385}, "vibrational_entropy_at_300_k_j_per_k_and_mole_of_atoms": 20.5, "zero_point_energy_mev_per_atom": 71.0}, "vibrations": {"method": "Our sums over the same harmonic r²SCAN+rVV10 modes and Allen–Feldman diffusivities of our DFT code, with the cells pooled. A participation ratio is 1 where all atoms share a mode's energy equally.", "known_error": "They weren't checked against measurements. In four cells of various glasses, VASP's wavenumbers agreed within about 5 cm⁻¹ (root mean square). So small a cell describes the lowest band poorly, and overstates a localised mode's participation ratio.", "columns": ["per cent of the modes", "their mean diffusivity in mm²/s", "per cent of the conductivity at 300 K", "their mean participation ratio at Γ", "per cent of the infrared intensity at Γ, by the Born charges of every cell"], "by_wavenumber_per_cm": {"0 to 100": [11.4, 0.478, 24.8, 0.23, 0.8], "100 to 200": [18.2, 0.309, 24.8, 0.35, 4.3], "200 to 300": [16.5, 0.278, 18.8, 0.37, 11.2], "300 to 400": [13.2, 0.255, 12.4, 0.34, 14.2], "400 to 500": [11.5, 0.184, 6.8, 0.24, 12.5], "500 to 600": [7.7, 0.174, 3.6, 0.16, 15.4], "600 to 700": [7.4, 0.242, 3.8, 0.18, 20.4], "700 to 800": [5.8, 0.257, 2.6, 0.2, 12.6], "800 to 900": [4.2, 0.291, 1.7, 0.17, 4.8], "900 to 1000": [3.8, 0.171, 0.7, 0.11, 3.5], "1000 to 1100": [0.4, 0.034, 0.0, 0.05, 0.2]}}, "dielectric_response": {"method": "Perturbation theory in r²SCAN+rVV10 by our DFT code, on a shifted 2×2×2 mesh, with the ions' part from the harmonic modes at Γ. One soft mode can dominate that part in a cell, so these are medians over every cell.", "known_error": "These weren't themselves checked against measurements. In 356 oxide cells both constants were a median 2% above those of a method in VASP, whose static constant erred by about 25% against measured oxides. That one was 1.6 to 1.8 times too high for five of nine films with much La or Zr, and only 0.4 to 0.6 of the four highest measured constants, those of Nb₂O₅, SrTa₂O₆, LaLuO₃ and a bismuth borate.", "electronic_dielectric_constant": 4.1, "static_dielectric_constant": 17.5, "mean_born_charges_e": {"Bi": 4.43, "Ga": 3.33, "O": -2.37, "Ta": 5.9}}, "run_times": ["r²SCAN+rVV10 relaxation, perturbation theory with a field and Allen–Feldman sums in our DFT code, 6 runs (102 atoms): 587 to 803 s each on 16 vCPUs (AMD EPYC)."]}